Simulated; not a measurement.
{"formula": "La3AlS6", "space_group": "Cmc2_1", "property": "second-order optical susceptibility", "method": {"name": "r²SCAN perturbation theory to third order, for the electrons at low frequency with the ions held, on the structure from r²SCAN+rVV10", "program": "The DFT code, with our own scripts for the figures over directions", "known_error": "In our tests on 17 crystals with gaps over 1.5 eV in r²SCAN, a main entry was typically 15% from the one measured with infrared light and at worst 3 times it, in NaNO₂, and small entries were far rougher."}, "notes": ["The response has local fields but no excitons, and keeps r²SCAN's own gap, which is about 2.6 eV on its k-mesh, though a mesh can miss the band edges.", "d is half of χ⁽²⁾, in Voigt's notation with x, y and z along a, b and c. Symmetry, and Kleinman's at low frequency, gives the entries that aren't listed, and all change sign in the inverted crystal.", "A powder's d is Kurtz and Perry's root mean square over orientations, which ignores phase matching. The largest d is a size, without its sign.", "Miller's ratio is the powder's d over the cube of the mean linear susceptibility.", "The remaining notes are on the crystal's structure and ground state.", "The gap in r²SCAN+rVV10 is typically 20 to 30% too narrow, by our tests."], "values": {"powder_d_pm_per_V": 3.63, "largest_d_with_pump_and_harmonic_polarised_alike_pm_per_V": 6.01, "light_polarised_for_that_d": "along c", "d_pm_per_V": {"d33": -6.01, "d31": 3.97, "d32": 2.98}, "refractive_indices_for_light_polarised": {"along a": 2.361, "along b": 2.327, "along c": 2.375}, "miller_ratio_pm_per_V": 0.039}, "structure": {"cell": {"a": 11.137, "b": 13.865, "c": 6.699}, "sites": [["La", "4a", 0, 0.1043, 0], ["La", "8b", 0.1857, 0.3983, 0.07], ["Al", "4a", 0, 0.3037, 0.6166], ["S", "4a", 0, 0.2841, 0.2827], ["S", "4a", 0, 0.4567, 0.744], ["S", "8b", 0.1596, 0.2391, 0.7747], ["S", "8b", 0.1606, 0.0219, 0.2862]], "relaxed_in": "r²SCAN+rVV10", "starting_structure": "a calculated one from the Open Quantum Materials Database"}, "ground_state": {"method": "r²SCAN+rVV10", "program": "dft", "energy_above_hull_meV_per_atom": 18, "magnetic_order": "none"}, "run_times": {"this_property": ["r²SCAN DFPT Raman tensors and χ⁽²⁾ with their ground state (20 atoms, 36 k-points, further k-points of its own for the field's response): 2.3 min on 16 vCPUs (AMD EPYC)."]}}